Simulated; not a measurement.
{"formula": "BaCu2Se2", "space_group": "P-3m1", "property": "effective masses", "method": {"name": "r²SCAN without spin–orbit coupling or phonons, as the bare bands' conductivity masses, averaged over each edge's carriers at 300 K", "program": "The DFT code and BoltzTraP2 26.3.1"}, "notes": ["A carrier's mass is the harmonic mean over directions.", "The distance to the next band is the least at one k-point, among the states within 0.1 eV of the edge.", "Spin–orbit coupling splits a degenerate valence top, and can make the holes' density-of-states mass lighter.", "The remaining notes are on the crystal's structure and ground state.", "r²SCAN puts Cu's and Ag's filled d levels too high, so such a compound's gap is typically 0.6 to 1.1 eV too narrow, and can close."], "caution": "Some of these results are doubtful; see the notes after them.", "structure": {"cell": {"a": 4.228, "c": 7.335}, "sites": [["Ba", "1a", 0, 0, 0], ["Cu", "2d", "1/3", "2/3", 0.3715], ["Se", "2d", "1/3", "2/3", 0.7135]], "relaxed_in": "r²SCAN", "starting_structure": "a calculated one from the Alexandria database"}, "values": {"electron_mass_mₑ": 0.17, "electron_density_of_states_mass_mₑ": 0.16, "effective_density_of_conduction_states_at_300_K_per_cm3": 1.6e+18, "conduction_bottom_at": "Γ", "distance_to_the_next_conduction_band_eV": 0.65, "hole_mass_mₑ": 0.61, "hole_masses_by_direction_mₑ": {"in the ab plane": 0.49, "along c": 1.2}, "hole_density_of_states_mass_mₑ": 1.2, "effective_density_of_valence_states_at_300_K_per_cm3": 3.1e+19, "valence_top_at": "Γ", "distance_to_the_next_valence_band_eV": 0.0}, "ground_state": {"method": "r²SCAN", "program": "dft", "energy_above_hull_meV_per_atom": 88, "magnetic_order": "none"}, "notes_on_the_results": {"notes": ["Two bands meet at the valence top, to within 5 meV.", "The gap of these bands, 0.93 eV, is well under HSE06's with spin–orbit coupling, 1.57, so a light band's mass is probably too light.", "The remaining notes are on the crystal's structure and ground state.", "Another structure of this formula, a measured one (COD 1521194) in space group Pnma, lies 87 meV per atom below the crystal."], "on_the_method": {"known_error": "These bands' gap is far from HSE06's, which our tests don't cover, and a light band's mass can then be off by a factor of two or more."}}, "run_times": {"this_property": ["r²SCAN single point with band energies, 6 runs (5 atoms, 243 k-points): from 5 s (bands at 82 k-points) to 9 s (bands at 320 k-points) on 4 vCPUs (AMD EPYC), summing to 41 s.", "BoltzTraP2, band interpolation and Boltzmann transport (5 atoms, 5 bands, 572 irreducible k-points): 35 s on 4 vCPUs (AMD EPYC).", "Together these used 5.1 vCPU-minutes."]}}